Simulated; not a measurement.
{"formula": "La2MgSn8", "space_group": "P4/mmm", "property": "orbital make-up of the electronic states", "method": {"name": "r²SCAN, with Löwdin's projections of the states", "program": "our DFT code", "known_error": "In our tests on 61 crystals, our DFT code and VASP agreed within 0.05 eV on a centre and 1 point on a share nine times in ten, but another choice of orbitals often changes a share by 10 to 60% of itself, and typically moves a centre by 0.1 eV, or by 0.3 for an early metal's d and 0.7 for a metal's p."}, "notes": ["Our DFT code projects the states on free atoms' orbitals, made orthogonal by Löwdin's method, and our own script averages over energy, so counts and shares are approximate.", "A shell's centre is the mean energy of the middle 80% of its filled states, over all its element's atoms, and its marks are the means around their 10% and 90% points. Its count includes its share of the bonds, so a formally empty shell has one too.", "Energies are from the Fermi level, and states are counted down to −12 eV, or −17 for La 5d, Sn 5s and Sn 5p. A shell may have gaps between its marks, so its centre is a mean and needn't be a level. Weight in a distant band can pull a mark far out, and the centre too.", "Densities of states are of both spins, and are converged to about 5%, except beside narrow peaks and in dips. Those at the Fermi level are averaged over about 0.1 eV, so beside a steep edge they take in its tail.", "The rest of the states lies in shells that aren't named, such as most elements' outer s, or in no orbital, as between the atoms. Most metals' empty p shells aren't projected on, so their neighbours' counts and shares take in part of that weight.", "The d shell of La is wide enough to take in part of the neighbours' states, so its weight in the filled states and at the Fermi level can be too high.", "The f shell of La is empty in the free atom, so its count is mixed in from other states, and its weight in the filled states and at the Fermi level depends much on the projection.", "These states are calculated without spin–orbit coupling, which would split Sn 5p.", "The remaining notes are on the crystal's structure and ground state.", "r²SCAN puts grey tin, the reference for Sn, about 0.1 eV per atom too far below white tin, the metal (against the real difference in Mehl et al., arXiv:2010.07168). So a metal's formation energy can be about 0.1 eV too high for each Sn atom, as our fit to measured intermetallics also finds, with a wide scatter. That changes its energy above the hull only where elemental Sn is a competing phase."], "structure": {"cell": {"a": 4.737, "c": 13.608}, "sites": [["La", "2g", 0, 0, 0.3254], ["Mg", "1a", 0, 0, 0], ["Sn", "2e", 0, 0.5, 0.5], ["Sn", "2h", 0.5, 0.5, 0.3124], ["Sn", "4i", 0, 0.5, 0.137]], "relaxed_in": "r²SCAN", "starting_structure": "a calculated one from the Alexandria database"}, "values": {"filled_shells": {"La 5d": {"electrons_per_atom": 2.4, "centre_eV": -2.85, "lower_mark_eV": -7.4, "upper_mark_eV": -0.5}, "La 4f": {"electrons_per_atom": 0.2, "centre_eV": -1.26, "lower_mark_eV": -4.5, "upper_mark_eV": -0.1}, "Sn 5s": {"electrons_per_atom": 1.6, "centre_eV": -6.97, "lower_mark_eV": -9.3, "upper_mark_eV": -2.5}, "Sn 5p": {"electrons_per_atom": 2.5, "centre_eV": -2.66, "lower_mark_eV": -6.9, "upper_mark_eV": -0.6}}, "states_at_the_fermi_level_per_eV_per_atom": 0.5, "mean_states_per_eV_per_atom_in_ranges_from_the_fermi_level": {"−1.5 to 0 eV": 0.49, "−0.3 to 0 eV": 0.46, "0 to 0.3 eV": 0.51, "0 to 1.5 eV": 0.58}, "shares_at_the_fermi_level_percent": {"Sn 5p": 63, "La 5d": 15, "Sn 5s": 10, "La 4f": 6, "the rest": 5}, "states_at_the_fermi_level_per_eV_per_atom_of_its_element": {"La 5d": 0.42, "La 4f": 0.18, "Sn 5s": 0.071, "Sn 5p": 0.43}}, "ground_state": {"method": "r²SCAN", "program": "our DFT code", "energy_above_hull_meV_per_atom": 69, "magnetic_order": "none"}, "notes_on_the_results": {"notes": ["Within 1.5 eV of the Fermi level the density of states, per eV and atom and averaged over about 0.1 eV, is highest (0.72) at +1.20 eV. Within 1.5 eV of the Fermi level it is lowest (0.42) at −0.30 eV."]}, "run_times": {"this_property": ["Our DFT code, r²SCAN single point with density of states (11 atoms, 192 k-points, 980-point k-mesh for the density of states): 14 s on 16 vCPUs (AMD EPYC)."]}}